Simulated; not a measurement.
{"formula": "Na5RhO4", "space_group": "C2/m", "property": "altermagnetism and spin splitting", "method": {"name": "r²SCAN", "program": "dft", "known_error": "Its classing of a given order agreed with a second analysis for all 137 antiferromagnets in our tests, so it is as sure as the calculated order and structure."}, "notes": ["These values belong to the calculated collinear order, which may well not be the real one, and another order would have others.", "In the calculated order, spins are opposed in all of the Rh–Rh pairs at 5.46 Å and in none at 5.50 Å. The real crystal's pattern can be another.", "The remaining notes are on the crystal's structure and ground state.", "r²SCAN can choose the wrong magnetic order, or give one to a crystal that really has none."], "caution": "The crystal's structure or ground state is in some doubt; see the notes after the results.", "values": {"is_altermagnet": false, "largest_spin_moment_within_a_sphere_μB": 1.12}, "structure": {"cell": {"a": 5.465, "b": 10.009, "c": 5.497, "beta": 109.15}, "sites": [["Na", "2a", 0, 0, 0], ["Na", "4g", 0, 0.3008, 0], ["Na", "4h", 0, 0.1852, 0.5], ["Rh", "2d", 0, 0.5, 0.5], ["O", "8j", 0.2188, 0.3622, 0.729]], "relaxed_in": "r²SCAN", "starting_structure": "a calculated one, made by putting other elements into a structure from the Materials Project or the Crystallography Open Database and relaxing it with the learned potential PET-OMat"}, "ground_state": {"method": "r²SCAN", "program": "dft", "energy_above_hull_meV_per_atom": 27, "magnetic_order": "antiferromagnetic"}, "notes_on_the_results": {"notes": ["It isn't an altermagnet, since a translation takes one spin's atoms to the other's, which makes the two spins' bands the same at every k-point. None of the orders that were searched is one.", "The remaining notes are on the crystal's structure and ground state.", "Without a U, the gap in r²SCAN of a compound with moments on an open d shell can be several times too narrow.", "The ground state leaves out spin–orbit coupling, which is strong on Rh, and can change or remove the moments, and with them the order and any gap."]}}